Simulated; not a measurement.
{"formula": "Ti4Mn3Co", "space_group": "P4/mmm", "property": "magnetic ground state among collinear orders", "method": {"name": "r²SCAN", "program": "dft", "known_error": "On metals of V to Ni other than oxides and halides in our tests, it told rightly whether a magnet has a net moment or is an antiferromagnet in 82 of 96, made strong magnets' net moments 14% too large on average, and gave moments to 13 of 22 that have no magnetic order. Its competing phases and elements may have used any of our builds. Put on one zero, their energies agreed within 0.13 meV per atom in nine of ten, but about one magnetic run in fifty ended in another state."}, "notes": ["The moments are spins alone, and a site's is that within a sphere whose radius is about 0.4 of its atom's shortest bond.", "A label such as Ti1 counts that element's sites, in the structure's order.", "Moments that are too large can reverse the polarisation's sign, as they do in iron.", "r²SCAN puts the magnetic metals Cr, Fe and Co too low in energy beside many of their compounds, so one that has been made can seem unstable, most of all where that element is among its competing phases.", "In our tests r²SCAN made most magnetic metals' net moments too large, a few by over half. A weak moment can be several times too large, and even a large one may not be real."], "caution": "Some of these results are doubtful; see the notes after them.", "structure": {"cell": {"a": 2.993, "c": 11.993}, "sites": [["Ti", "2g", 0, 0, 0.1345], ["Ti", "2g", 0, 0, 0.3752], ["Mn", "1c", 0.5, 0.5, 0], ["Mn", "2h", 0.5, 0.5, 0.2541], ["Co", "1d", 0.5, 0.5, 0.5]], "relaxed_in": "r²SCAN", "starting_structure": "a guess, made by putting other elements into a known structure and scaling its cell"}, "values": {"magnetic_order": "ferrimagnetic", "kind_of_order_is_decided_in_this_method": true, "net_moment_μB_per_formula_unit": 1.62, "magnetisation_T": 0.18, "site_moments_μB": {"Ti1": -0.63, "Ti2": -0.1, "Mn1": 2.65, "Mn2": 0.93, "Co": -1.06}, "spin_polarisation_at_fermi_level_percent": -65, "list_of_orders": [{"order": "the ground state's order (spins opposed in all of the Co–Mn2 pairs at 2.95 Å, none of the Mn1–Mn1 pairs at 2.99 Å and none of the Mn2–Mn2 pairs at 2.99 Å)", "energy_meV_per_magnetic_atom": -5.4}, {"order": "parallel spins on Mn1 and Co with Ti1 opposed", "energy_meV_per_magnetic_atom": 0}, {"order": "spins opposed in none of the Co–Mn2 pairs at 2.95 Å, half of the Mn1–Mn1 pairs at 2.99 Å and half of the Mn2–Mn2 pairs at 2.99 Å (0.3 to 2.7 μB on Mn)", "energy_meV_per_magnetic_atom": 58}]}, "ground_state": {"method": "r²SCAN", "program": "dft", "energy_above_hull_meV_per_atom": 4}, "notes_on_the_results": {"notes": ["By their coarse meshes of k-points, the list's energies can be several meV off.", "The polarisation is averaged over about 0.1 eV, and is negative since it favours the minority spin.", "Spins are opposed in all of the Co–Mn2 pairs at 2.95 Å and in none of the Co–Co pairs at 2.99 Å.", "This is the lowest state found from 22 collinear starts. The list's distances and energies, per Mn or Co atom, are from rougher runs with fewer k-points, on the structure relaxed from parallel spins. With the two compared states relaxed and with the full k-points, this state lies 4.3 meV per Mn or Co atom below the state whose large Mn and Co spins are parallel. The list leaves out further states, from +61 up."]}}